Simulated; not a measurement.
{"formula": "AlVO4", "space_group": "C222_1", "property": "effective masses", "method": {"name": "r²SCAN without spin–orbit coupling or phonons, as the bare bands' conductivity masses, averaged over each edge's carriers at 300 K", "program": "The DFT code and BoltzTraP2 26.3.1"}, "notes": ["A carrier's mass is the harmonic mean over directions.", "The distance to the next band is the least at one k-point, among the states within 0.1 eV of the edge.", "Coordinates of k are in the reciprocal axes of the conventional cell.", "The remaining notes are on the crystal's structure and ground state.", "In our tests on thirteen oxides of pentavalent V, the gap in r²SCAN was from 13% narrower than the measured one to 30% wider, and more often wider."], "caution": "Some of these results are doubtful; see the notes after them.", "structure": {"cell": {"a": 7.933, "b": 7.932, "c": 7.922}, "sites": [["Al", "4a", 0.2389, 0, 0], ["V", "4b", 0, 0.2611, 0.25], ["O", "8c", 0.1115, 0.1377, 0.1153], ["O", "8c", 0.1344, 0.3848, 0.3618]], "relaxed_in": "r²SCAN", "starting_structure": "a calculated one from the Alexandria database"}, "values": {"electron_mass_mₑ": 4.1, "electron_masses_by_direction_mₑ": {"along c": 4.0, "along a": 4.2, "along b": 4.2}, "electron_density_of_states_mass_mₑ": 7.1, "effective_density_of_conduction_states_at_300_K_per_cm3": 4.7e+20, "conduction_bottom_at": "zone-boundary point k = (1, 0, 0)", "distance_to_the_next_conduction_band_eV": 0.0, "hole_mass_mₑ": 2.1, "hole_masses_by_direction_mₑ": {"along c": 2.0, "along b": 2.2, "along a": 2.2}, "hole_density_of_states_mass_mₑ": 12, "effective_density_of_valence_states_at_300_K_per_cm3": 9.8e+20, "valence_top_at": "Γ", "distance_to_the_next_valence_band_eV": 0.0}, "ground_state": {"method": "r²SCAN", "program": "dft", "energy_above_hull_meV_per_atom": 40, "magnetic_order": "none"}, "notes_on_the_results": {"notes": ["The conduction band comes within 0.02 eV of its bottom at Γ too.", "The remaining notes are on the crystal's structure and ground state.", "The crystal lies 40 meV per atom above another structure of this formula, one from the Materials Project in space group P-1."], "on_the_method": {"known_error": "We have no test on bands as narrow as its electrons', whose masses depend strongly on the functional, and whose real carriers often hop as small polarons, while in our tests the holes' masses of nine semiconductors were 13% off HSE06's."}}, "run_times": {"this_property": ["r²SCAN single point with band energies (12 atoms, 32 k-points, bands at 50 k-points): 14 s on 4 vCPUs (Intel Xeon).", "r²SCAN single point with band energies, 5 runs (12 atoms, 32 k-points): from 10 s (bands at 261 k-points) to 19 s (bands at 320 k-points) on 16 vCPUs, summing to 70 s.", "BoltzTraP2, band interpolation and Boltzmann transport (12 atoms, 10 bands, 796 irreducible k-points): 24 s on 4 vCPUs (Intel Xeon).", "Together these used 21 vCPU-minutes."]}}